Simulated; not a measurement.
{"formula": "BaAlSi5O2N7", "space_group": "P1", "property": "Raman spectrum", "method": {"name": "harmonic modes at Γ, from force constants, Born charges and Raman tensors by perturbation theory in r²SCAN, with Placzek's formula for a powder's areas at 532 nm and 300 K, off resonance", "program": "The DFT code, with our own scripts for the modes, their symmetries and their areas", "known_error": "In our tests on 40 insulators, half of 110 measured Raman lines were met within 1.4%, and nine in ten within 7%; the line of largest area was the one that is measured strongest in 8 of 10 crystals (whose spectra we took from memory), and no efficiency was set against a measured one."}, "notes": ["Strongest means of largest area. Widths aren't calculated, and a narrow line may stand taller.", "Only a few kinds of bond are examined in naming a mode's motion, so it may also stretch others.", "Stability away from Γ wasn't calculated.", "The remaining notes are on the crystal's structure and ground state.", "The gap in r²SCAN is typically 20 to 30% too narrow, by our tests."], "structure": {"cell": {"a": 4.897, "b": 6.78, "c": 6.821, "alpha": 74.51, "beta": 69.67, "gamma": 69.05}, "sites": [["Ba", "1a", 0, 0, 0], ["Al", "1a", 0.6222, 0.5063, 0.1564], ["Si", "1a", 0.1222, 0.3089, 0.3432], ["Si", "1a", 0.2879, 0.8325, 0.4861], ["Si", "1a", 0.3041, 0.4394, 0.8636], ["Si", "1a", 0.6166, 0.1175, 0.5443], ["Si", "1a", 0.792, 0.632, 0.6676], ["O", "1a", 0.4166, 0.7503, 0.2563], ["O", "1a", 0.8739, 0.4753, 0.4996], ["N", "1a", 0.0155, 0.0753, 0.4591], ["N", "1a", 0.0393, 0.4202, 0.1075], ["N", "1a", 0.115, 0.6594, 0.6928], ["N", "1a", 0.4388, 0.1998, 0.7807], ["N", "1a", 0.4883, 0.2759, 0.3293], ["N", "1a", 0.5721, 0.5298, 0.8965], ["N", "1a", 0.5716, 0.8688, 0.5577]], "relaxed_in": "r²SCAN", "starting_structure": "a calculated one from the Materials Project"}, "values": {"lines_allowed_by_symmetry": 45, "strongest_line_cm-1": 58, "strongest_line_percent_of_area": 18, "strongest_line_efficiency_1e-9_per_cm_per_sr": 27, "total_efficiency_1e-9_per_cm_per_sr": 150, "lines": [{"frequency_cm-1": 58, "symmetry": "A", "area_percent_of_strongest": 100, "kinetic_energy_and_motion": "Ba 67%"}, {"frequency_cm-1": 72, "symmetry": "A", "area_percent_of_strongest": 59, "kinetic_energy_and_motion": "Ba 68%"}, {"frequency_cm-1": 83, "symmetry": "A", "area_percent_of_strongest": 64, "kinetic_energy_and_motion": "Ba 66%"}, {"frequency_cm-1": 177, "symmetry": "A", "area_percent_of_strongest": 59, "kinetic_energy_and_motion": "N 45%, O 41%"}, {"frequency_cm-1": 221, "symmetry": "A", "area_percent_of_strongest": 6, "kinetic_energy_and_motion": "O 56%, N 38%"}, {"frequency_cm-1": 240, "symmetry": "A", "area_percent_of_strongest": 28, "kinetic_energy_and_motion": "O 65%, N 28%"}, {"frequency_cm-1": 259, "symmetry": "A", "area_percent_of_strongest": 13, "kinetic_energy_and_motion": "N 82%"}, {"frequency_cm-1": 275, "symmetry": "A", "area_percent_of_strongest": 32, "kinetic_energy_and_motion": "N 69%, O 16%"}, {"frequency_cm-1": 320, "symmetry": "A", "area_percent_of_strongest": 6, "kinetic_energy_and_motion": "Al 31%, Si 29%, O 20%"}, {"frequency_cm-1": 320, "symmetry": "A", "area_percent_of_strongest": 3, "kinetic_energy_and_motion": "Si 45%, Al 30%, N 18%"}, {"frequency_cm-1": 331, "symmetry": "A", "area_percent_of_strongest": 4, "kinetic_energy_and_motion": "O 44%, Si 41%, N 15%"}, {"frequency_cm-1": 334, "symmetry": "A", "area_percent_of_strongest": 2, "kinetic_energy_and_motion": "Si 54%, N 27%, O 18%"}, {"frequency_cm-1": 342, "symmetry": "A", "area_percent_of_strongest": 5, "kinetic_energy_and_motion": "Si 46%, N 32%, Al 17%"}, {"frequency_cm-1": 358, "symmetry": "A", "area_percent_of_strongest": 5, "kinetic_energy_and_motion": "Si 41%, N 29%, Al 17%"}, {"frequency_cm-1": 382, "symmetry": "A", "area_percent_of_strongest": "<1", "kinetic_energy_and_motion": "N 69%, Si 22%"}, {"frequency_cm-1": 393, "symmetry": "A", "area_percent_of_strongest": 5, "kinetic_energy_and_motion": "Si 48%, N 35%"}, {"frequency_cm-1": 411, "symmetry": "A", "area_percent_of_strongest": 3, "kinetic_energy_and_motion": "N 49%, O 28%, Si 19%"}, {"frequency_cm-1": 435, "symmetry": "A", "area_percent_of_strongest": 7, "kinetic_energy_and_motion": "N 75%"}, {"frequency_cm-1": 447, "symmetry": "A", "area_percent_of_strongest": 2, "kinetic_energy_and_motion": "N 45%, Si 38%, Al 16%"}, {"frequency_cm-1": 474, "symmetry": "A", "area_percent_of_strongest": 6, "kinetic_energy_and_motion": "N 44%, Si 43%"}, {"frequency_cm-1": 483, "symmetry": "A", "area_percent_of_strongest": 5, "kinetic_energy_and_motion": "Si 53%, N 24%, Al 19%"}, {"frequency_cm-1": 500, "symmetry": "A", "area_percent_of_strongest": 6, "kinetic_energy_and_motion": "Si 46%, N 42%"}, {"frequency_cm-1": 520, "symmetry": "A", "area_percent_of_strongest": 8, "kinetic_energy_and_motion": "Si 68%, N 24%"}, {"frequency_cm-1": 574, "symmetry": "A", "area_percent_of_strongest": 7, "kinetic_energy_and_motion": "Si 44%, N 30%, Al 21%"}, {"frequency_cm-1": 605, "symmetry": "A", "area_percent_of_strongest": 10, "kinetic_energy_and_motion": "Si 37%, N 31%, Al 16%"}, {"frequency_cm-1": 626, "symmetry": "A", "area_percent_of_strongest": 5, "kinetic_energy_and_motion": "Si 63%, Al 18%"}, {"frequency_cm-1": 640, "symmetry": "A", "area_percent_of_strongest": 5, "kinetic_energy_and_motion": "Si 69%, Al 16%"}, {"frequency_cm-1": 675, "symmetry": "A", "area_percent_of_strongest": 10, "kinetic_energy_and_motion": "Si 87%"}, {"frequency_cm-1": 682, "symmetry": "A", "area_percent_of_strongest": 8, "kinetic_energy_and_motion": "Si 59%, N 37%"}, {"frequency_cm-1": 721, "symmetry": "A", "area_percent_of_strongest": 20, "kinetic_energy_and_motion": "Si 66%, N 19%"}, {"frequency_cm-1": 821, "symmetry": "A", "area_percent_of_strongest": 4, "kinetic_energy_and_motion": "N 74%, Si 23%; stretches Si–N"}, {"frequency_cm-1": 837, "symmetry": "A", "area_percent_of_strongest": 3, "kinetic_energy_and_motion": "N 80%, Si 16%; stretches Si–N"}, {"frequency_cm-1": 847, "symmetry": "A", "area_percent_of_strongest": 3, "kinetic_energy_and_motion": "N 74%, Si 23%; stretches Si–N"}, {"frequency_cm-1": 858, "symmetry": "A", "area_percent_of_strongest": 3, "kinetic_energy_and_motion": "N 69%, Si 27%; stretches Si–N"}, {"frequency_cm-1": 876, "symmetry": "A", "area_percent_of_strongest": 1, "kinetic_energy_and_motion": "N 71%, Si 24%; stretches Si–N"}, {"frequency_cm-1": 910, "symmetry": "A", "area_percent_of_strongest": 4, "kinetic_energy_and_motion": "N 61%, O 21%; stretches Si–N"}, {"frequency_cm-1": 921, "symmetry": "A", "area_percent_of_strongest": 1, "kinetic_energy_and_motion": "N 82%; stretches Si–N"}, {"frequency_cm-1": 931, "symmetry": "A", "area_percent_of_strongest": 1, "kinetic_energy_and_motion": "N 51%, O 25%, Si 23%; stretches Si–N"}, {"frequency_cm-1": 937, "symmetry": "A", "area_percent_of_strongest": 1, "kinetic_energy_and_motion": "N 76%, Si 16%; stretches Si–N"}, {"frequency_cm-1": 974, "symmetry": "A", "area_percent_of_strongest": 4, "kinetic_energy_and_motion": "N 73%, Si 20%; stretches Si–N"}, {"frequency_cm-1": 979, "symmetry": "A", "area_percent_of_strongest": 10, "kinetic_energy_and_motion": "N 85%; stretches Si–N"}, {"frequency_cm-1": 994, "symmetry": "A", "area_percent_of_strongest": 7, "kinetic_energy_and_motion": "N 64%, Si 18%, O 17%; stretches Si–N"}, {"frequency_cm-1": 1012, "symmetry": "A", "area_percent_of_strongest": 9, "kinetic_energy_and_motion": "N 79%, Si 18%; stretches Si–N"}, {"frequency_cm-1": 1099, "symmetry": "A", "area_percent_of_strongest": 4, "kinetic_energy_and_motion": "N 71%, Si 18%; stretches Si–N"}, {"frequency_cm-1": 1135, "symmetry": "A", "area_percent_of_strongest": "<1", "kinetic_energy_and_motion": "O 55%, N 29%, Si 16%; stretches Si–O"}], "optical_modes_by_where_symmetry_allows_them": {"Raman and infrared": "45A"}, "mean_electronic_permittivity": 3.76}, "ground_state": {"method": "r²SCAN", "program": "dft", "energy_above_hull_meV_per_atom": 0, "magnetic_order": "none"}, "notes_on_the_results": {"notes": ["In the vibration at 58 cm⁻¹, with the largest move of an atom taken as 0.1 Å, the first-order changes of length include −0.01 to +0.05 Å for Ba–N (2.73 to 3.21 Å long, and changing most at 3.13) and −0.13 Å for Ba–O (2.92 Å long).", "Polar modes are given at their transverse frequencies, with only the Raman area that is scattered within about 15 cm⁻¹ of those. Their longitudinal and oblique waves scatter at other frequencies, up to 1186 cm⁻¹, and are left out of the lines, the total and the shares."]}, "run_times": {"this_property": ["r²SCAN DFPT Γ-point phonons, permittivity and Born charges with their ground state (16 atoms, 60 k-points, further k-points of its own for the field's response): 38 s on 16 vCPUs (AMD EPYC).", "r²SCAN DFPT Raman tensors and χ⁽²⁾ with their ground state (16 atoms, 36 k-points, further k-points of its own for the field's response): 93 s on 16 vCPUs (Intel Xeon).", "Together these used 35 vCPU-minutes."]}}